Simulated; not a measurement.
{"series": "Guests put into the same voids of amorphous Ru₅₀Ta₅₀, in which only the guest changes", "guest": "Mo", "host": "amorphous Ru₅₀Ta₅₀", "what": "One extra Mo atom, put in turn into each cell's roomiest void and the roomiest that lies 4.5 Å or more from that, and the lowest way that was found out of the place in which it comes to rest. That can be the site of a host atom, which it has pushed away. These are single hops, often uphill or with neighbours moving too, and not a path across the film.", "method": "Plane-wave PAW DFT in our DFT code, in neutral cells at the host's own lattice, with a Gaussian smearing of 0.1 eV and no vibrational terms. r²SCAN relaxed the atoms to about 0.025 eV/Å, and ran climbing-image elastic bands to 0.06, at the one k-point (¼, ¼, ¼) and without the program's default test that a top has only one unstable direction. Its energies are single points with a search for lower electronic states, on a shifted 2×2×2 mesh, with a smooth cutoff centred on 510 eV, and are extrapolated to no smearing. PBEsol and RPBE have the same structures, scaled to the host's volume in that functional, with no relaxation or search of their own, so a very low barrier can come out negative. They start from r²SCAN's state, or for a foreign guest from V to Ni afresh, with a moment on it.", "search": "The learned potential PET-MAD-S 1.6 let the guest fall, up to six times, to any lower state that it found within 2 Å or behind a barrier under 0.3 eV. It then pulled it in up to 16 directions until it rested in a well 2 Å or more away, and relaxed up to six of those paths. r²SCAN ran up to four of the lowest. From r²SCAN's start, another learned potential then made bands to up to 32 points around the guest, and r²SCAN ran up to three of the lowest. Where r²SCAN met a lower start, both searches proposed again from there, for up to six rounds in all. r²SCAN's lowest band from the last start that moves the guest 1.8 Å or more is given, with any that ends in a well preferred. In 2 of the voids a like guest's result pointed to a much lower path or site, so its path, or its whole structure with this guest in its place, was tried too, with more rounds from any lower start. ", "definitions": "The solution energy is the cell's with the guest, less the host's and that of an atom of the guest's element. Where the host relaxed to a lower state once the guest was taken out, that state is the reference (host_settled_by_eV). The barrier is the path's top over its start, and the top over the element is the sum of those two. Any settling of the glass along the path counts in its top and end. An element's reference is its crystal, relaxed in each functional: body-centred cubic Mo. A rate is (kT/h) exp(−barrier/kT), with that prefactor assumed, for a guest that is already at the start. It ignores the hop back, and so is no rate of diffusion. Neighbours lie within 0.45 Å of the sum of the two covalent radii. Charges and volumes are Bader's, and are null where the program warned of unstable basins at or beside the guest, and for Be, whose charges proved erratic. Moments are Hirshfeld's, and in a host that is otherwise no magnet a small one on the cell alone may be an artefact. atoms_near lists those within 3.6 Å of the guest, by their x, y and z from it in Å. band is at the one k-point, and gives each image's distance of the guest from its start in Å, and its energy in eV. Of the other bands, an unfinished one was usually stopped as too high, so its top is no saddle, and one to no well ends under 0.05 eV below its top. band's_warnings are the program's own codes. estimated_change_at_a_relaxed_volume_eV comes from the pressures and the bulk modulus, and isn't included in any value.", "lab_check": "This missed its check. In 16 scored cases in glasses of metals alone, the main method's mean barrier was on average 48% from the measured activation energy of diffusion (Hahn et al., 1987; Dörner and Mehrer, 1991; Sharma et al., 1994; Faupel et al., 2003; Rigoni et al., 2024), and too low in all, where our mark was 20%. So these single hops' barriers and rates shouldn't be taken for those of long-range diffusion. Changes between guests in one glass were off by a mean of 0.18 eV, or 65% of their measured size, and 8 of the 8 over 0.3 eV had the right sign. Ag's mean barrier in CuZr was 32% over a doubtful measurement that we had set aside beforehand. No solution energy was checked.", "known_errors": "Sites differ, so in nitrides and carbides a case's mean solution energy has a standard error of about 0.24 eV (34% of its typical size), and its mean barrier one of 0.23 eV (18%). In other hosts those are 0.16 eV (26%) and 0.18 eV (16%). A missed path leaves a barrier too high, and a missed site leaves a solution energy too high and usually its barrier too low. A settling of the glass that no run exposed counts as binding, and leaves a solution energy too low. The later rounds of the search lowered the first round's top by over 0.1 eV in 161 of 791 voids. In 5% of hops the motion across the top is chiefly the host's, so the barrier of the guest's own step may differ. In 15 cases, a search twice as hard from another seed moved 90 solution energies by a mean of 0.24 eV (31% of their mean size): 22 down and 14 up by over 0.1 eV, and at worst by 2.0. It moved 88 barriers by a mean of 0.29 eV (22% of their mean size): 22 down and 24 up by over 0.1 eV, and at worst by 2.5. It moved those 15 cases' mean barriers by a mean of 0.16 eV (12% of their mean size). Going from the one k-point to the mesh moved 1309 barriers of voids and vacancies by a mean of 0.05 eV (5% of their mean size), and a 3×3×3 mesh then moved 16 voids' barriers by a mean of 0.02 eV (1% of their mean size). VASP's r²SCAN, on the same structures, differed from 23 barriers by a mean of 0.005 eV (0.5% of their mean size). The test of a top's order left 13 voids' barriers unchanged, 12 of them in metallic glasses. Three more, in trial cells of nitrides, gave no comparison, as the repeat found a lower start. No larger cell was tried.", "the_host": {"cells": "3 periodic cells with no surface, chosen from four or five for a low energy and no strong Bragg peak, though so small a cell can be partly ordered or demixed. Learned potentials quenched them from the melt (NEP89, under 1 GPa, at about 9 K/ps; PET-MAD-S 1.6 at about 60 and 70 K/ps). The learned PET-MAD-S 1.6 annealed each briefly and kept whichever of 550 or more local disturbances, swaps of unlike atoms among them, lowered it, and r²SCAN relaxed it to about zero stress. Such a glass can still settle further, and a deposited film can be more porous, less pure or crystalline.", "atoms_in_a_cell": {"Ru": 50, "Ta": 50}, "in_r²SCAN_without_spin": {"density_g_cm3": 14.5, "one_cell's_rough_bulk_modulus_GPa": 250, "states_at_the_Fermi_level_per_eV_and_atom": 0.72, "mean_Bader_charges_e": {"Ru": -1.0, "Ta": 1.0}}}, "over_the_voids": {"solution_energy_eV": {"count": 6, "mean": {"r²SCAN": 0.59, "PBEsol": 0.47, "RPBE": 0.51}, "r²SCAN's_range": [-0.13, 1.35], "r²SCAN's_standard_error": 0.23, "methods'_agreement_beyond_0.05_eV": {"on_each_member's_sign": {"agree": 5, "disagree": 0, "too_close_to_tell": 1}, "on_each_pair's_order": {"agree": 15, "disagree": 0}}}, "barrier_eV": {"count": 6, "mean": {"r²SCAN": 1.48, "PBEsol": 1.51, "RPBE": 1.37}, "r²SCAN's_range": [2.55], "r²SCAN's_standard_error": 0.34, "methods'_agreement_beyond_0.05_eV": {"on_each_member's_sign": {"agree": 6, "disagree": 0}, "on_each_pair's_order": {"agree": 14, "disagree": 0, "too_close_to_tell": 1}}}, "top_over_the_element_eV": {"count": 6, "mean": {"r²SCAN": 2.06, "PBEsol": 1.97, "RPBE": 1.88}, "r²SCAN's_range": [3.04], "r²SCAN's_standard_error": 0.22, "methods'_agreement_beyond_0.05_eV": {"on_each_member's_sign": {"agree": 6, "disagree": 0}, "on_each_pair's_order": {"agree": 14, "disagree": 0, "too_close_to_tell": 1}}}}, "voids": [{"cell": 1, "solution_energy_eV": {"r²SCAN": 0.04, "PBEsol": -0.06, "RPBE": 0.03}, "barrier_eV": {"r²SCAN": 1.85, "PBEsol": 1.76, "RPBE": 1.66}, "top_over_the_element_eV": {"r²SCAN": 1.89, "PBEsol": 1.7, "RPBE": 1.7}, "end_over_start_eV": {"r²SCAN": 1.57, "PBEsol": 1.64, "RPBE": 1.46}, "log10_of_the_hop's_rate_per_s": {"100 °C": {"r²SCAN": -12.1, "PBEsol": -10.9, "RPBE": -9.6, "spread": 2.5}, "400 °C": {"r²SCAN": -0.7, "PBEsol": -0.1, "RPBE": 0.7, "spread": 1.4}}, "in_r²SCAN": {"start's_distance_from_the_void_Å": 1.0, "at_the_start": {"neighbours": {"Ru": {"count": 7, "shortest_Å": 2.35, "mean_Å": 2.83}, "Ta": {"count": 7, "shortest_Å": 2.59, "mean_Å": 2.99}}, "charge_e": 0.16, "volume_Å³": 15.0, "moment_μB": 0.0, "atoms_near": "Ru 1.26 -1.65 1.09; Ta -1.54 1.80 -1.04; Ru -1.46 -0.92 -2.11; Ta 0.86 0.33 -2.60; Ta -0.99 -0.89 2.43; Ru 2.08 1.77 -0.67; Ru 0.93 0.89 2.53; Ru -2.80 -0.56 0.31; Ta -1.21 -2.77 0.06; Ta 0.15 2.88 0.97; Ru -1.84 1.56 1.95; Ru 0.97 -2.42 -1.72; Ta 2.95 -1.09 -0.96; Ta 3.15 0.42 1.43"}, "host_atoms_displaced_over_1_Å_at_the_start": {}, "rise_in_the_cell's_pressure_on_insertion_GPa": 2.09, "estimated_change_at_a_relaxed_volume_eV": {"solution_energy": -0.08, "barrier": -0.06}, "at_the_top": {"neighbours": {"Ru": {"count": 6, "shortest_Å": 2.44, "mean_Å": 2.95}, "Ta": {"count": 6, "shortest_Å": 2.62, "mean_Å": 3.04}}, "charge_e": 0.2, "volume_Å³": 16.8, "moment_μB": 0.0, "atoms_near": "Ru -1.39 -2.01 -0.02; Ta 1.69 1.92 0.58; Ru 0.14 0.49 2.58; Ta 0.96 1.16 -2.21; Ta 0.59 -2.02 1.99; Ta -2.82 0.94 -0.20; Ru -1.86 -0.23 -2.33; Ru 2.57 -0.23 1.73; Ru 0.20 -1.99 -2.40; Ru -1.33 2.56 -1.83; Ru 2.55 -2.34 0.18; Ta -2.33 -1.21 2.35; Ta -1.01 3.28 0.91"}, "moving_most_across_the_top": "the guest", "at_the_end": {"neighbours": {"Ru": {"count": 5, "shortest_Å": 2.46, "mean_Å": 2.8}, "Ta": {"count": 6, "shortest_Å": 2.52, "mean_Å": 2.81}}, "charge_e": -0.1, "volume_Å³": 16.0, "moment_μB": 0.0}, "jump_Å": 3.03, "neighbours_left_behind": 9, "other_atoms_that_moved_over_1_Å": ["Ru 1.2"], "band": [[0.0, 0.0], [0.2, 0.24], [0.6, 0.54], [0.9, 0.61], [1.0, 0.43], [1.3, 1.03], [2.0, 1.72], [2.6, 1.52], [2.8, 1.48], [3.0, 1.48], [3.0, 1.47]], "band's_warnings": ["neb_end_point"], "other_bands'_tops_eV": ["2.03", "2.45", "2.54", "2.53 (unfinished)", "2.55 (unfinished)"], "moved_with_spin": false, "rise_in_the_cell's_pressure_from_start_to_top_GPa": 0.65}}, {"cell": 1, "solution_energy_eV": {"r²SCAN": 1.35, "PBEsol": 1.12, "RPBE": 1.18}, "barrier_eV": {"r²SCAN": 0.86, "PBEsol": 0.96, "RPBE": 0.84}, "top_over_the_element_eV": {"r²SCAN": 2.22, "PBEsol": 2.08, "RPBE": 2.02}, "end_over_start_eV": {"r²SCAN": -0.27, "PBEsol": -0.11, "RPBE": -0.22}, "log10_of_the_hop's_rate_per_s": {"100 °C": {"r²SCAN": 1.2, "PBEsol": -0.1, "RPBE": 1.6, "spread": 1.7}, "400 °C": {"r²SCAN": 6.7, "PBEsol": 5.9, "RPBE": 6.9, "spread": 1.0}}, "in_r²SCAN": {"start's_distance_from_the_void_Å": 0.4, "at_the_start": {"neighbours": {"Ru": {"count": 6, "shortest_Å": 2.35, "mean_Å": 2.69}, "Ta": {"count": 6, "shortest_Å": 2.63, "mean_Å": 2.93}}, "charge_e": 0.22, "volume_Å³": 14.4, "moment_μB": 0.0, "atoms_near": "Ru -0.27 -0.26 -2.32; Ru 0.06 2.43 0.63; Ru -1.59 -1.91 0.58; Ta 2.33 0.49 1.12; Ta -2.12 1.07 1.15; Ta 0.65 -2.66 -0.60; Ru 1.02 -1.78 1.94; Ru 2.35 -0.52 -1.66; Ru -0.20 0.69 2.86; Ta 1.28 1.92 -1.92; Ta -2.75 -0.40 -1.42; Ta -1.68 2.52 -1.50"}, "host_atoms_displaced_over_1_Å_at_the_start": {}, "rise_in_the_cell's_pressure_on_insertion_GPa": 2.53, "estimated_change_at_a_relaxed_volume_eV": {"solution_energy": -0.12, "barrier": -0.06}, "at_the_top": {"neighbours": {"Ru": {"count": 7, "shortest_Å": 2.48, "mean_Å": 2.88}, "Ta": {"count": 5, "shortest_Å": 2.52, "mean_Å": 2.79}}, "charge_e": 0.15, "volume_Å³": 15.0, "moment_μB": 0.0}, "moving_most_across_the_top": "Ru, 2.5 Å from the guest", "at_the_end": {"neighbours": {"Ru": {"count": 5, "shortest_Å": 2.63, "mean_Å": 2.87}, "Ta": {"count": 6, "shortest_Å": 2.62, "mean_Å": 2.72}}, "charge_e": -0.28, "volume_Å³": 16.7, "moment_μB": 0.0}, "jump_Å": 2.92, "neighbours_left_behind": 7, "other_atoms_that_moved_over_1_Å": ["Ru 2.9", "Ta 1.8", "Ru 1.2", "Ta 1.2"], "band": [[0.0, 0.0], [0.4, 0.33], [0.8, 0.39], [1.2, 0.54], [1.5, 0.19], [1.5, 0.52], [1.6, 0.85], [1.8, 0.49], [2.0, 0.05], [2.5, -0.16], [2.9, -0.33]], "other_bands'_tops_eV": ["0.98 (unfinished)", "1.98 (unfinished)", "2.07 (unfinished)", "1.70 (unfinished)"], "moved_with_spin": false, "rise_in_the_cell's_pressure_from_start_to_top_GPa": 0.51}}, {"cell": 2, "took_the_site_of_a_host_atom": "Ru", "solution_energy_eV": {"r²SCAN": 0.5, "PBEsol": 0.37, "RPBE": 0.39}, "barrier_eV": {"r²SCAN": 2.55, "PBEsol": 2.64, "RPBE": 2.41}, "top_over_the_element_eV": {"r²SCAN": 3.04, "PBEsol": 3.01, "RPBE": 2.81}, "end_over_start_eV": {"r²SCAN": 1.16, "PBEsol": 1.16, "RPBE": 1.1}, "log10_of_the_hop's_rate_per_s": {"100 °C": {"r²SCAN": -21.5, "PBEsol": -22.8, "RPBE": -19.7, "spread": 3.1}, "400 °C": {"r²SCAN": -5.9, "PBEsol": -6.6, "RPBE": -4.9, "spread": 1.7}}, "in_r²SCAN": {"start's_distance_from_the_void_Å": 1.7, "at_the_start": {"neighbours": {"Ru": {"count": 6, "shortest_Å": 2.61, "mean_Å": 2.84}, "Ta": {"count": 6, "shortest_Å": 2.58, "mean_Å": 2.77}}, "charge_e": -0.24, "volume_Å³": 16.2, "moment_μB": 0.0}, "host_atoms_displaced_over_1_Å_at_the_start": {"Ru": 1}, "rise_in_the_cell's_pressure_on_insertion_GPa": 2.59, "estimated_change_at_a_relaxed_volume_eV": {"solution_energy": -0.15, "barrier": -0.09}, "at_the_top": {"neighbours": {"Ru": {"count": 6, "shortest_Å": 2.37, "mean_Å": 2.6}, "Ta": {"count": 4, "shortest_Å": 2.52, "mean_Å": 2.78}}, "charge_e": 0.13, "volume_Å³": 14.5, "moment_μB": 0.0, "atoms_near": "Ru -1.37 0.70 -1.80; Ru 2.27 0.20 0.83; Ru 0.81 2.33 0.17; Ta -1.60 -1.94 -0.17; Ru 0.17 -1.24 2.19; Ta 1.29 -2.46 -0.22; Ru 0.66 -0.99 -2.57; Ta -0.94 1.20 2.46; Ta 1.62 1.29 -2.07; Ru -2.74 1.09 0.51"}, "moving_most_across_the_top": "Ru, 2.5 Å from the guest", "at_the_end": {"neighbours": {"Ru": {"count": 6, "shortest_Å": 2.38, "mean_Å": 2.7}, "Ta": {"count": 7, "shortest_Å": 2.66, "mean_Å": 3.13}}, "charge_e": 0.32, "volume_Å³": 15.0, "moment_μB": 0.0}, "jump_Å": 2.03, "neighbours_left_behind": 4, "other_atoms_that_moved_over_1_Å": ["Ru 2.5", "Ru 2.2", "Ru 1.6", "Ta 1.0"], "band": [[0.0, 0.0], [0.1, 0.3], [0.5, 1.7], [0.9, 2.33], [1.2, 1.96], [1.6, 1.36], [1.6, 1.77], [1.5, 2.45], [1.7, 1.9], [1.9, 1.25], [2.0, 1.1]], "other_bands'_tops_eV": ["2.82", "2.82", "3.08 (unfinished)", "3.10 (unfinished)", "3.33 (unfinished)", "3.39 (unfinished)"], "moved_with_spin": false, "rise_in_the_cell's_pressure_from_start_to_top_GPa": 0.75}}, {"cell": 2, "took_the_site_of_a_host_atom": "Ru", "solution_energy_eV": {"r²SCAN": -0.13, "PBEsol": -0.14, "RPBE": -0.12}, "barrier_eV": {"r²SCAN": 2.19, "PBEsol": 2.14, "RPBE": 1.97}, "top_over_the_element_eV": {"r²SCAN": 2.06, "PBEsol": 1.99, "RPBE": 1.86}, "end_over_start_eV": {"r²SCAN": 1.88, "PBEsol": 1.95, "RPBE": 1.78}, "log10_of_the_hop's_rate_per_s": {"100 °C": {"r²SCAN": -16.7, "PBEsol": -16.0, "RPBE": -13.8, "spread": 2.9}, "400 °C": {"r²SCAN": -3.2, "PBEsol": -2.9, "RPBE": -1.6, "spread": 1.6}}, "in_r²SCAN": {"start's_distance_from_the_void_Å": 3.2, "at_the_start": {"neighbours": {"Ru": {"count": 7, "shortest_Å": 2.47, "mean_Å": 2.81}, "Ta": {"count": 6, "shortest_Å": 2.7, "mean_Å": 3.05}}, "charge_e": 0.38, "volume_Å³": 14.9, "moment_μB": 0.0, "atoms_near": "Ru 2.30 -0.88 0.27; Ru -2.43 -0.92 0.14; Ru -0.87 -1.24 -2.15; Ta -1.00 -0.53 2.45; Ta -0.46 2.66 -0.23; Ru 0.24 -2.54 1.17; Ru 2.12 1.91 -0.62; Ta 1.78 -0.52 -2.30; Ru 0.09 1.48 -2.59; Ta 2.11 1.46 1.90; Ta -2.38 1.01 -1.90; Ru -0.65 2.05 2.43; Ru 1.37 -0.95 3.03; Ta -2.92 1.37 1.37; Ru 1.40 -3.08 -1.23"}, "host_atoms_displaced_over_1_Å_at_the_start": {"Ru": 2, "Ta": 2}, "rise_in_the_cell's_pressure_on_insertion_GPa": 2.44, "estimated_change_at_a_relaxed_volume_eV": {"solution_energy": -0.13, "barrier": -0.13}, "at_the_top": {"neighbours": {"Ru": {"count": 6, "shortest_Å": 2.34, "mean_Å": 2.67}, "Ta": {"count": 5, "shortest_Å": 2.62, "mean_Å": 3.1}}, "charge_e": 0.32, "volume_Å³": 15.2, "moment_μB": 0.0}, "moving_most_across_the_top": "the guest", "at_the_end": {"neighbours": {"Ru": {"count": 6, "shortest_Å": 2.46, "mean_Å": 2.7}, "Ta": {"count": 5, "shortest_Å": 2.6, "mean_Å": 2.95}}, "charge_e": 0.21, "volume_Å³": 15.4, "moment_μB": 0.0}, "jump_Å": 1.94, "neighbours_left_behind": 7, "other_atoms_that_moved_over_1_Å": ["Ta 1.0"], "band": [[0.0, 0.0], [0.1, 0.12], [0.2, 0.35], [0.4, 0.47], [0.5, 0.56], [0.6, 0.89], [0.9, 1.72], [1.3, 2.08], [1.7, 1.95], [1.9, 1.82], [1.9, 1.74]], "other_bands'_tops_eV": ["2.46 (unfinished)", "2.55 (unfinished)", "2.56 (unfinished)", "4.15 (unfinished)"], "moved_with_spin": false, "rise_in_the_cell's_pressure_from_start_to_top_GPa": 1.02}}, {"cell": 3, "doubts": ["Some of these results are doubtful; see the notes after them."], "solution_energy_eV": {"r²SCAN": 0.67, "PBEsol": 0.62, "RPBE": 0.61}, "barrier_eV": {"r²SCAN": 0.91, "PBEsol": 0.96, "RPBE": 0.84}, "top_over_the_element_eV": {"RPBE": 1.44}, "end_over_start_eV": {"r²SCAN": 0.94, "PBEsol": 0.98, "RPBE": 0.87}, "log10_of_the_hop's_rate_per_s": {"100 °C": {"r²SCAN": 0.6, "PBEsol": -0.1, "RPBE": 1.6, "spread": 1.7}, "400 °C": {"r²SCAN": 6.3, "PBEsol": 6.0, "RPBE": 6.9, "spread": 0.9}}, "in_r²SCAN": {"start's_distance_from_the_void_Å": 3.3, "at_the_start": {"neighbours": {"Ru": {"count": 6, "shortest_Å": 2.54, "mean_Å": 3.05}, "Ta": {"count": 7, "shortest_Å": 2.62, "mean_Å": 2.84}}, "charge_e": -0.2, "volume_Å³": 16.7, "moment_μB": 0.0, "atoms_near": "Ru -1.51 1.60 1.28; Ru -0.13 0.47 -2.51; Ta 0.36 -0.53 2.54; Ta 0.94 2.50 -0.34; Ta -2.60 0.29 -1.02; Ta 1.66 -1.39 -1.79; Ta -1.29 -2.34 0.86; Ta 2.70 0.13 0.85; Ru 1.29 1.94 2.24; Ru 1.81 -2.56 0.88; Ta -1.41 -2.16 -2.09; Ru 2.70 1.10 -1.63; Ru -1.34 2.75 -1.40"}, "host_atoms_displaced_over_1_Å_at_the_start": {"Ru": 1}, "rise_in_the_cell's_pressure_on_insertion_GPa": 2.12, "estimated_change_at_a_relaxed_volume_eV": {"solution_energy": -0.09, "barrier": -0.09}, "at_the_top": {"neighbours": {"Ru": {"count": 4, "shortest_Å": 2.76, "mean_Å": 2.96}, "Ta": {"count": 8, "shortest_Å": 2.36, "mean_Å": 2.88}}, "charge_e": -0.39, "volume_Å³": 16.9, "moment_μB": 0.0, "atoms_near": "Ta 0.85 -2.13 0.55; Ta -0.84 1.64 -1.57; Ta 0.29 -1.30 -2.35; Ta 2.25 0.23 1.54; Ru 0.38 2.54 1.01; Ru -2.20 1.39 0.95; Ta -0.50 0.46 2.71; Ru -1.73 -2.27 -0.80; Ta -3.17 -0.28 -0.77; Ru 1.68 1.20 -2.62; Ta -2.38 -1.55 1.84; Ta 3.09 -0.55 -1.32"}, "moving_most_across_the_top": "the guest", "at_the_end": {"neighbours": {"Ru": {"count": 3, "shortest_Å": 2.69, "mean_Å": 2.8}, "Ta": {"count": 8, "shortest_Å": 2.35, "mean_Å": 2.87}}, "charge_e": -0.37, "volume_Å³": 16.9, "moment_μB": 0.0}, "jump_Å": 2.42, "neighbours_left_behind": 7, "other_atoms_that_moved_over_1_Å": [], "band": [[0.0, 0.0], [0.1, 0.04], [0.1, 0.15], [0.1, 0.3], [0.5, 0.51], [1.0, 0.79], [1.4, 0.61], [1.4, 0.59], [1.6, 0.67], [2.1, 0.92], [2.4, 0.87]], "other_bands'_tops_eV": ["1.26", "0.93 (to no well)", "0.93 (to no well)", "0.93 (to no well)", "1.61 (unfinished)", "2.33 (unfinished)", "2.57 (unfinished)"], "moved_with_spin": false, "rise_in_the_cell's_pressure_from_start_to_top_GPa": 0.86}, "notes_on_the_results": {"doubts": ["The end lies under 0.05 eV below the top, on the band or in the single points, so the guest may fall straight back."]}}, {"cell": 3, "barrier_eV": {"PBEsol": 0.58, "RPBE": 0.5}, "end_over_start_eV": {"PBEsol": 0.43, "RPBE": 0.31}, "log10_of_the_hop's_rate_per_s": {"100 °C": {"r²SCAN": 6.2, "PBEsol": 5.0, "RPBE": 6.2, "spread": 1.2}, "400 °C": {"r²SCAN": 9.5, "PBEsol": 8.8, "RPBE": 9.4, "spread": 0.7}}, "in_r²SCAN": {"start's_distance_from_the_void_Å": 1.5, "at_the_start": {"neighbours": {"Ru": {"count": 7, "shortest_Å": 2.42, "mean_Å": 2.79}, "Ta": {"count": 5, "shortest_Å": 2.61, "mean_Å": 2.9}}, "charge_e": 0.22, "volume_Å³": 14.9, "moment_μB": 0.0, "atoms_near": "Ru 2.28 0.79 0.06; Ru -2.47 -0.02 0.10; Ta -0.92 -2.22 1.01; Ru 0.56 2.18 -1.45; Ta 1.48 -0.57 -2.18; Ta -0.04 2.32 1.47; Ru -1.09 -1.79 -1.88; Ru 1.54 -1.21 2.10; Ru -1.17 0.37 2.85; Ta -1.24 0.68 -2.82; Ru 0.93 -2.98 -0.54; Ta -1.93 2.57 -0.65"}, "host_atoms_displaced_over_1_Å_at_the_start": {"Ru": 1}, "rise_in_the_cell's_pressure_on_insertion_GPa": 2.24, "estimated_change_at_a_relaxed_volume_eV": {"solution_energy": -0.1, "barrier": -0.04}, "at_the_top": {"neighbours": {"Ru": {"count": 6, "shortest_Å": 2.48, "mean_Å": 2.78}, "Ta": {"count": 7, "shortest_Å": 2.49, "mean_Å": 3.17}}, "charge_e": 0.33, "volume_Å³": 15.3, "moment_μB": 0.0}, "moving_most_across_the_top": "the guest", "at_the_end": {"neighbours": {"Ru": {"count": 6, "shortest_Å": 2.33, "mean_Å": 2.69}, "Ta": {"count": 6, "shortest_Å": 2.61, "mean_Å": 2.93}}, "charge_e": 0.24, "volume_Å³": 14.3, "moment_μB": 0.0}, "jump_Å": 2.05, "neighbours_left_behind": 6, "other_atoms_that_moved_over_1_Å": ["Ru 1.5", "Ru 1.4"], "band": [[0.0, 0.0], [0.2, 0.22], [0.5, 0.46], [0.9, 0.53], [1.3, 0.46], [1.4, 0.38], [1.5, 0.43], [1.8, 0.48], [2.0, 0.5], [2.0, 0.38]], "other_bands'_tops_eV": ["0.87", "0.89", "1.97 (unfinished)"], "moved_with_spin": false, "rise_in_the_cell's_pressure_from_start_to_top_GPa": 0.38}}], "run_times": ["a search for paths on the learned potential PET-MAD-S 1.6 (101 atoms): 3,928 s on 16 vCPUs (AMD EPYC).", "r²SCAN relaxations and elastic bands in our DFT code, for a guest in a void, 13 runs (101 atoms): 55 to 170 s each on one H200.", "searches for saddles and their ends with a learned potential, and not DFT, 6 runs (101 atoms): 62 to 129 s each on one shared H100.", "searches for lower electronic states, and single points in r²SCAN, PBEsol and RPBE, in our DFT code, 7 runs (100 to 101 atoms): 46 to 171 s each on one H200.", "r²SCAN relaxations and elastic bands in our DFT code, for a guest in a void, 4 runs (101 atoms): 28 to 54 s each on one H100.", "searches for lower electronic states, and single points in r²SCAN, PBEsol and RPBE, in our DFT code, 2 runs (101 atoms): 155 to 166 s each on one H100.", "a search for paths on the learned potential PET-MAD-S 1.6 (101 atoms): 1,287 s on 4 vCPUs (AMD EPYC).", "r²SCAN relaxation of an element's crystal in our DFT code (1 atoms): 9 s on 8 vCPUs (AMD EPYC).", "PBEsol relaxation of an element's crystal in our DFT code (1 atoms): 7 s on 8 vCPUs (AMD EPYC).", "RPBE relaxation of an element's crystal in our DFT code (1 atoms): 6 s on 8 vCPUs (AMD EPYC)."]}